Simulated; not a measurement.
{"formula": "NiIr2", "space_group": "Pnma", "property": "band gap", "method": {"name": "HSE06, without phonons or spin–orbit coupling", "program": "dft", "known_error": "In our tests HSE06 closed several narrow gaps, of up to 0.3 eV, and an optical one of 0.75 eV. A zero can also be false where the real crystal has a lower symmetry."}, "notes": ["The remaining notes are on the crystal's structure and ground state.", "r²SCAN can give a metal moments that are too large, or that the real one lacks, and can choose the wrong order."], "caution": "The crystal's structure or ground state is in some doubt; see the notes after the results.", "values": {"band_gap_eV": 0.0}, "structure": {"cell": {"a": 5.308, "b": 3.751, "c": 7.936}, "sites": [["Ni", "4c", 0.1247, 0.25, 0.0857], ["Ir", "4c", 0.1217, 0.25, 0.7491], ["Ir", "4c", 0.1336, 0.25, 0.4194]], "relaxed_in": "r²SCAN", "starting_structure": "a calculated one from the Alexandria database"}, "ground_state": {"method": "r²SCAN", "program": "dft", "energy_above_hull_meV_per_atom": 71, "band_gap_eV": 0.0, "band_gap_with_spin_orbit_eV": 0.0, "magnetic_order": "ferromagnetic", "kind_of_order_is_decided_in_this_method": false}, "notes_on_the_results": {"notes": ["Neither spin has a gap at the Fermi level in HSE06.", "The remaining notes are on the crystal's structure and ground state.", "Another structure of this formula, one from Alexandria in space group Immm, lies 63 meV per atom below the crystal.", "The magnetic order is undecided, since the lowest states are too close to rank with confidence."]}, "run_times": {"this_property": ["HSE06 single point with band energies (12 atoms, 108 k-points, bands at 13 k-points, spin-polarised): 3.1 min on 16 vCPUs (Intel Xeon).", "HSE06 single point (12 atoms, 108 k-points, spin-polarised): 2.0 min on 16 vCPUs (Intel Xeon).", "Together these used 81 vCPU-minutes."]}}